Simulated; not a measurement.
{"formula": "Nb3VB7", "space_group": "Cmcm", "property": "plasma frequency and Fermi velocity", "method": {"name": "r²SCAN", "program": "The DFT code and BoltzTraP2 26.3.1", "known_error": "In our tests on 28 metals, its plasma frequencies missed the measured ones by 13% in the median and were mostly too high, most of all in the magnets Fe and FeSn, at 1.7 and 2.6 times the measured."}, "notes": ["BoltzTraP2 interpolated the bands from 1194 irreducible k-points. The sums over the Fermi surface are at 300 K, without spin–orbit coupling. The plasma frequency is Drude's, unscreened. All electrons are taken to have one mean free path λ, which isn't calculated. Correlations that make electrons heavier are left out."], "structure": {"cell": {"a": 3.164, "b": 14.446, "c": 8.976}, "sites": [["Nb", "4c", 0, 0.248, 0.25], ["Nb", "8f", 0, 0.1073, 0.5516], ["V", "4c", 0, 0.0468, 0.25], ["B", "4c", 0, 0.4337, 0.25], ["B", "8f", 0, 0.2719, 0.5331], ["B", "8f", 0, 0.3655, 0.6508], ["B", "8f", 0, 0.4855, 0.5915]], "relaxed_in": "r²SCAN", "starting_structure": "a calculated one from the Alexandria database"}, "values": {"plasma_frequency_eV": 3.57, "rms_fermi_velocity_1e5_m_per_s": 4.37, "resistivity_times_mean_free_path_1e-16_ohm_m2": 18.2, "lowest_plasma_frequency_eV": 3.12, "highest_plasma_frequency_eV": 4.07, "resistivity_times_mean_free_path_along_best_axis_1e-16_ohm_m2": 14.1, "resistivity_times_mean_free_path_along_worst_axis_1e-16_ohm_m2": 23.5}, "ground_state": {"method": "r²SCAN", "program": "dft", "energy_above_hull_meV_per_atom": 31, "magnetic_order": "none"}, "notes_on_the_results": {"notes": ["The plasma frequency is 4.07 eV along a, 3.46 along c and 3.12 along b, with a root mean square of 3.57. On their own k-mesh, these sums have 0.24 states per eV and atom at the Fermi level.", "The resistivity times λ is 14.1 × 10⁻¹⁶ Ω m² along a, 19.4 along c and 23.5 along b, with a harmonic mean of 18.2."]}, "run_times": {"this_property": ["r²SCAN single point with band energies, 7 runs (22 atoms, 240 k-points): from 14 s (bands at 88 k-points) to 44 s (bands at 320 k-points) on 16 vCPUs, summing to 3.2 min.", "BoltzTraP2, band interpolation and Boltzmann transport, 4 runs (22 atoms): from 2 s (7 bands, 88 irreducible k-points) to 7 s (8 bands, 1,194 irreducible k-points) on 4 vCPUs (AMD EPYC), summing to 16 s.", "Together these used 52 vCPU-minutes."]}}